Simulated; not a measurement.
{"formula": "Ag5Se2F2", "space_group": "C2/m", "property": "optical response and colour of a metal", "method": {"name": "r²SCAN", "program": "dft", "known_error": "In our tests on 21 metals, its reflectance near 633 nm missed the measured one by 4 percentage points in the median, but by 19 to 28 in copper, TiN and AuAl₂, and in an earlier test by 38 in VN."}, "notes": ["The spectrum is that of independent particles, without local fields or spin–orbit coupling. The free electrons' damping isn't calculated, but taken as 0.1 eV. The transitions between bands are smeared by 0.1 eV, and their lifetimes, which would smooth peaks and dips, are left out.", "A reflectance is a flat surface's at normal incidence, and the colour is that of its mirror reflection in daylight. They and ε are means over polarisations. The film is free-standing and has that mean ε, and the sunlight is AM1.5G. The sphere is far smaller than the wavelength, and a value for a range is a mean over photon energy. The dip is the lowest clear local minimum from 390 to 750 nm, and its place is only rough.", "r²SCAN puts the filled d bands of Ag too high, so any transitions from them begin too low, in a true metal by some tenths of an eV.", "The lowest plasmon is taken as the first energy at which ε₁ rises through zero with an ε₂ under 2, or under 5 if that zero is sharp. The strongest peak of energy loss can lie far higher."], "values": {"unscreened_plasma_energy_of_free_electrons_eV": 1.66, "least_unscreened_plasma_energy_over_polarisations_eV": 1.24, "polarisation_of_plasmon_and_onset": "in the direction in which the crystal conducts best", "lowest_plasmon_eV": 1.38, "interband_onset_eV": null, "width_of_clear_window_above_plasmon_eV": 0.01, "reflectance_percent": {"450 nm": 22, "550 nm": 17, "633 nm": 18, "650 nm": 17}, "permittivity_at_633_nm": {"ε1": 5.6, "ε2": 2.5}, "dip_in_reflectance": {"wavelength_nm": 670, "reflectance_percent": 16}, "interband_ε2": {"0.5 eV": 19, "0.75 eV": 8.4, "1 eV": 4.6, "1.25 eV": 2.1, "1.5 eV": 2.5, "2 eV": 2.7, "3 eV": 4.1, "5 eV": 4.9}, "colour_CIELAB": {"L*": 50, "a*": 4, "b*": -7, "C*": 8}, "sunlight_absorbed_by_an_opaque_piece_percent": 74, "daylight_through_a_10_nm_film_percent": 74, "width_of_hyperbolic_range_eV": 0.21, "absorption_of_a_small_sphere_in_water_um2_per_um3": {"400 to 700 nm": 7.2, "700 to 1350 nm": 11}, "mean_interband_ε2_from_800_to_2500_nm": 6.1}, "structure": {"cell": {"a": 13.261, "b": 4.121, "c": 7.469, "beta": 116.35}, "sites": [["Ag", "2a", 0, 0, 0], ["Ag", "4i", 0.1237, 0, 0.4315], ["Ag", "4i", 0.3311, 0, 0.9848], ["Se", "4i", 0.0964, 0, 0.7758], ["F", "4i", 0.3135, 0, 0.6586]], "relaxed_in": "r²SCAN", "starting_structure": "a calculated one from the Alexandria database"}, "ground_state": {"method": "r²SCAN", "program": "dft", "energy_above_hull_meV_per_atom": 58, "magnetic_order": "none"}, "notes_on_the_results": {"notes": ["The free electrons' plasma energy is 1.66 eV (2.1 along b, 1.5 at 51° from c and 1.2 at 24° from a). The plasmon is given for light polarised in the direction in which the crystal conducts best. With the transitions between bands, the lowest plasmon lies at 1.38 eV, where that polarisation's ε₁ rises through zero and ε₂, with the free electrons' part, is 1.1.", "Up to 8 eV, the mean ε₂ of the transitions between bands has local peaks of 22 at 0.4 eV and 6.1 at 3.7 eV. For light polarised in the direction in which the crystal conducts best, the ε₂ of the transitions between bands is already over 1 at 0.3 eV, the lowest energy that is looked at, so no onset is given. But it falls under 1 higher up. Counting only energies below 5 eV, it stays there longest from 1.84 eV, and that stretch ends at 2.54 eV. It stays under 1 from the plasmon up to 1.39 eV, which is a clear window of 0.01 eV, less than the transitions are smeared by.", "At 633 nm, by axis, ε is 2.4 + 0.69i along b, 4.7 + 3.6i at 50° from a and 9.6 + 3.2i at 24° from c. Depending on the polarisation, the reflectance runs from 6 to 28%, a contrast of 22 points.", "Between 0.5 and 5 eV, a small sphere of it in water absorbs with its most prominent peak at 1.22 eV, where its cross-section for each volume is 25 μm² per μm³ and ε is −3.0 + 2.0i for the polarisation that absorbs most. By 5 eV that cross-section has risen further, to 45. The sphere's plasmon needs ε₁ near −3.5 and a small ε₂.", "From 1.09 eV to 1.30 eV the crystal is hyperbolic: ε₁ is negative for one polarisation and positive for another, and in both larger in size than ε₂. The loss matters least at 1.24 eV, where ε is −2.6 + 1.7i along b and 6.8 + 1.2i at 18° from c. Its lower end is set by the negative ε₁, and just beyond it ε is −5.3 + 5.4i along b. Its upper end is set by the negative ε₁, and just beyond it ε is −1.1 + 1.2i along b.", "The remaining notes are on the crystal's structure and ground state.", "Another structure of this formula, one from Alexandria in space group C2/m too but with its atoms arranged differently, lies 49 meV per atom below the crystal."]}, "run_times": {"this_property": ["r²SCAN single point with independent-particle optics (9 atoms, 384 k-points, 124 bands, k·p interpolation between the k-points): 61 s on 16 vCPUs (Intel Xeon)."]}}